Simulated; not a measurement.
{"formula": "LaMg4Ru", "space_group": "Pmma", "property": "Mössbauer parameters", "of": {"nucleus": "99Ru"}, "method": {"name": "r²SCAN", "program": "dft", "known_error": "In our tests its isomer shifts missed 11 measured ones by 0.06 mm/s on average, of a range of 1.9."}, "notes": ["The parameters are for atoms at rest. Velocities are for the γ ray of 89.4 keV. The coupling is eQVzz, for the excited level's tabulated quadrupole moment Q of +231 mb (Stone, IAEA, INDC(NDS)-0833, 2021).", "The isomer shift is against Ru metal, from the density at the nucleus by a straight line that is fitted to the measured shifts of 11 sites. Four of those are complex ions, which we calculated in salts of our own choice. We haven't compared this nucleus's calculated couplings with measured ones."], "structure": {"cell": {"a": 8.477, "b": 4.526, "c": 7.33}, "sites": [["La", "2e", 0.25, 0, 0.4353], ["Mg", "2a", 0, 0, 0], ["Mg", "2f", 0.25, 0.5, 0.0355], ["Mg", "4j", 0.0588, 0.5, 0.7072], ["Ru", "2e", 0.25, 0, 0.7601]], "relaxed_in": "r²SCAN", "starting_structure": "a calculated one from the Alexandria database"}, "values": {"sites": {"Ru": {"isomer_shift_mm_per_s": -0.39, "quadrupole_coupling_mm_per_s": 1.12, "Vzz_1e21_V_per_m2": 14.5, "asymmetry": 0.23, "Vzz_axis": "along c (towards a neighbouring La)"}}}, "ground_state": {"method": "r²SCAN", "program": "dft", "energy_above_hull_meV_per_atom": 2, "magnetic_order": "none"}, "notes_on_the_results": {"notes": ["By Löwdin's projections, Ru's d orbitals hold 8.02 electrons, and dxy + dx²−y² − (dxz + dyz)/2 − dz² is +0.21, with z along the axis of Vzz. These counts move charge from anions to cations, so they compare only between sites with like neighbours, and to about 0.03 electron. A positive imbalance makes Vzz more positive, but uneven p orbitals, which aren't counted, often outweigh it."]}, "run_times": {"this_property": ["r²SCAN single point with electric field gradients, 2 runs (12 atoms): 11 s (320 k-points) and 17 s (672 k-points) on 16 vCPUs (AMD EPYC).", "r²SCAN single point (12 atoms, 320 k-points): 19 s on 16 vCPUs (AMD EPYC).", "Together these used 13 vCPU-minutes."]}}